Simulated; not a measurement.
{"formula": "SrZnAsI", "space_group": "R-3m", "property": "one free layer's structure and bands, and the energy to peel it off the crystal", "method": {"name": "r²SCAN+rVV10, with HSE06 for the gap that is marked so", "program": "dft", "known_error": "In our tests its exfoliation energies lay within the wide scatter of measurements for three crystals and 35% under the one measurement for a fourth, the gaps of 11 monolayers were on average a fifth narrower than tunnelling spectra give on a substrate (which itself narrows them), and the ionisation energies of three dichalcogenides were within 0.15 eV of the usual values on a substrate, so that with the narrow gaps their affinities came out 0.4 to 0.6 eV too large, while wide-gap BN's ionisation energy was 1.5 eV too small. Those tests were all without HSE06."}, "notes": ["The layer's other figures leave out spin–orbit coupling.", "The shortest contact between the crystal's layers is I–I.", "The layer was relaxed with about 14 Å of vacuum between its images, keeping its symmetry, and wasn't tested for distortions or unstable vibrations. Its cell is converged to about 0.3% by its stress, with any steps made between relaxations in fixed cells.", "The space group and the ground state are the bulk crystal's, as are the sizes of the errors in the later notes, though their warnings about the method hold for the layer too.", "The remaining notes are on the crystal's structure and ground state.", "With spin–orbit coupling a gap in r²SCAN+rVV10 is usually too narrow, so it needn't be nearer the real one than the gap without."], "caution": "Some of these results are doubtful; see the notes after them.", "structure": {"free_layer": {"layer_group_in_its_standard_setting": "p-3m1", "cell": {"a": 4.312, "b": 4.312, "gamma": 120.0}, "columns": ["element", "x", "y", "height_Å"], "atoms": [["Sr", 0.0, 0.0, -3.566], ["Sr", 0.0, 0.0, 3.566], ["Zn", 0.3333, 0.6667, -0.929], ["Zn", 0.6667, 0.3333, 0.929], ["As", 0.6667, 0.3333, -1.632], ["As", 0.3333, 0.6667, 1.632], ["I", 0.3333, 0.6667, -5.591], ["I", 0.6667, 0.3333, 5.591]], "relaxed_in": "r²SCAN+rVV10"}, "bulk_crystal": {"cell": {"a": 4.312, "c": 43.943}, "sites": [["Sr", "6c", 0, 0, 0.0811], ["Zn", "6c", 0, 0, 0.3122], ["As", "6c", 0, 0, 0.3705], ["I", "6c", 0, 0, 0.2061]], "relaxed_in": "r²SCAN+rVV10", "starting_structure": "a calculated one from the Alexandria database"}}, "values": {"exfoliation_energy_meV_per_Å2": 12.5, "exfoliation_energy_meV_per_atom": 25, "exfoliation_energy_from_a_better_stacking_meV_per_Å2": 12.9, "layer_band_gap_eV": 0.78, "layer_gap_is_direct": true, "layer_valence_top_at": "Γ", "layer_conduction_bottom_at": "Γ", "layer_band_gap_hse06_eV": 1.23, "layer_band_gap_with_spin_orbit_eV": 0.67, "layer_ionisation_energy_eV": 5.73, "layer_electron_affinity_eV": 4.96, "layer_magnetic_order": "none", "layer_thickness_between_outermost_nuclei_Å": 11.18, "layer_strain_when_freed_percent": 0.0, "layer_spacing_in_the_crystal_Å": 14.65, "shortest_contact_between_layers_Å": 4.27}, "ground_state": {"method": "r²SCAN+rVV10", "program": "dft", "energy_above_hull_meV_per_atom": 45, "magnetic_order": "none"}, "notes_on_the_results": {"notes": ["By an estimate from runs of rigid layers, the crystal would gain 0.3 meV/Å² by sliding its layers to another stacking.", "Where the edges lie is less sure than the gap, since other valleys may come close.", "In HSE06, by the DFT code, at the same positions and without spin–orbit coupling, the layer's gap is 1.23 eV, direct or nearly so. The crystal's gap in HSE06 is 1.22 eV.", "In the DFT code's r²SCAN+rVV10, the layer's gap is 0.67 eV with spin–orbit coupling and 0.78 eV without.", "The remaining notes are on the crystal's structure and ground state.", "At its size, the gap in r²SCAN+rVV10 is typically 20 to 40% too narrow, by our tests, and can be under half the real one."]}, "run_times": {"this_property": ["r²SCAN+rVV10 single point, 5 runs (8 atoms): from 6 s (36 k-points, cell with vacuum) to 24 s (147 k-points) on 4 vCPUs (Intel Xeon), summing to 70 s.", "r²SCAN+rVV10 single point (8 atoms, 147 k-points): 8 s on 16 vCPUs (Intel Xeon).", "r²SCAN+rVV10 relaxation in a fixed cell, 2 runs (8 atoms, 49 k-points, cell with vacuum): 21 s (2 steps) and 27 s (5 steps) on 4 vCPUs (Intel Xeon).", "r²SCAN+rVV10 single point with band energies, 2 runs (8 atoms, 49 k-points, bands at 71 k-points, cell with vacuum): 14 to 15 s each on 16 vCPUs (Intel Xeon).", "r²SCAN+rVV10 single point with band energies, 2 runs (8 atoms, 49 k-points, bands at 8 k-points, cell with vacuum): 8 to 11 s each on 4 vCPUs (Intel Xeon).", "HSE06 single point (8 atoms, 98 k-points, cell with vacuum): 16 s on 32 vCPUs (Intel Xeon).", "HSE06 single point with band energies (8 atoms, 100 k-points, bands at 1 k-point): 38 s on 16 vCPUs (Intel Xeon).", "r²SCAN+rVV10+SOC single point with band energies, 2 runs (8 atoms, 36 k-points, cell with vacuum): 13 s (with a search for the band edges over many further k-points) and 15 s (bands at 8 k-points) on 16 vCPUs (Intel Xeon).", "Together these used 45 vCPU-minutes."]}}